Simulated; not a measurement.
{"formula": "Ni3Sn4", "space_group": "C2/m", "property": "relaxed structure and ground state", "method": {"name": "r²SCAN+D4", "program": "dft", "in_general": "The crystal is relaxed with density functional theory in a plane-wave PAW code, using r²SCAN+D4, with spin. That is r²SCAN, a meta-GGA functional, with the D4 correction for dispersion forces. DFT starts from a learned potential's guess (PET-MAD or PET-OMat) where that lies near the starting structure, and from the starting structure too where the guess goes far. A few collinear magnetic orders are tried wherever a moment survives, and the relaxation keeps the starting symmetry unless such an order lowers it. All this is at 0 K, for perfectly ordered crystals, without zero-point energy, spin–orbit coupling or a Hubbard U. D4 adds an attraction between pairs of atoms, whose strength goes by their elements, their numbers of neighbours and their estimated charges, and a term for triples. For many elements the pairs' strength can change abruptly with the number of neighbours, which put steps of up to 40 meV per atom in the energies of their measured crystals as we scaled the cells. Such steps turned up with Be, Na, Mg, K, Ca, Cr, Mn, Fe, Co, Ni, Rb, Sr, Tc, Ru, Pd, In, Sn, Cs, Ba, Eu, Re, Os, Tl and Pb, though seldom with some of them. Smaller ones, of up to about 7 meV per atom, also turned up with some of the other elements, most often Mo and W.", "caveats": ["Grey tin, the reference for Sn, really lies about 0.02 eV per atom below white tin, the metal (Mehl et al., arXiv:2010.07168), and r²SCAN makes that 0.13. So a metal's formation energy can be about 0.1 eV too high for each Sn atom, as our fit to measured intermetallics also finds, with a wide scatter. That changes its energy above competing phases only as far as elemental Sn is one of those competing phases."]}, "notes": ["Grey tin, the reference for Sn, really lies about 0.02 eV per atom below white tin, the metal (Mehl et al., arXiv:2010.07168), and r²SCAN makes that 0.13. So a metal's formation energy can be about 0.1 eV too high for each Sn atom, as our fit to measured intermetallics also finds, with a wide scatter. That changes its energy above competing phases only as far as elemental Sn is one of those competing phases.", "The dispersion term of r²SCAN+D4 can change abruptly with an atom's number of neighbours. As we scaled measured crystals' cells, this put steps of up to 12 meV per atom in the energies of some with Ni, and of up to 7 meV per atom in the energies of some with Sn. We didn't check this crystal or its elements' references for such a step. One could make its cell and energy wrong."], "values": {"volume_Å3_per_atom": 17.55, "density_g_per_cm3": 8.8, "formation_energy_eV_per_atom": -0.199, "band_gap_eV": 0.0, "magnetic_order": "none"}, "structure": {"cell": {"a": 12.144, "b": 4.043, "c": 5.183, "beta": 105.1}, "sites": [["Ni", "2a", 0, 0, 0], ["Ni", "4i", 0.2156, 0, 0.3363], ["Sn", "4i", 0.1721, 0, 0.8125], ["Sn", "4i", 0.4275, 0, 0.6862]], "relaxed_in": "r²SCAN+D4", "starting_structure": "a measured one from the Crystallography Open Database", "before_relaxation": {"space_group": "C2/m", "cell": {"a": 12.214, "b": 4.06, "c": 5.219, "beta": 105}, "sites": [["Ni", "2a", 0, 0, 0], ["Ni", "4i", 0.2147, 0, 0.3369], ["Sn", "4i", 0.1718, 0, 0.8123], ["Sn", "4i", 0.4286, 0, 0.6864]]}}, "measured": ["Measured at an unlisted temperature: a = 12.214 Å, b = 4.060 Å, c = 5.219 Å and β = 105.00° (Jeitschko and Jaberg, Acta Crystallographica B 38, 598, 1982; COD 2106093). The relaxed volume is 1.7% smaller. In the measured cell, the relaxed fractional coordinates put every atom within 0.02 Å of its measured place."], "notes_on_the_results": {"notes": ["Relaxed Ni₃Sn₄: space group C2/m, 7 atoms in the primitive cell, 17.55 Å³ per atom, 8.80 g/cm³", "Neighbours: Ni1 has 6 Sn (2 at 2.52 and 4 at 2.60 Å) and 2 Ni at 2.74 Å. Ni2 has 7 Sn at 2.63 to 2.73 Å and 3 Ni (2 at 2.63 and 1 at 2.74 Å). Sn1 has 5 Ni (1 at 2.52, 1 at 2.63 and 3 at 2.66 Å) and 5 Sn (2 at 3.09, 2 at 3.26 and 1 at 3.33 Å). Sn2 has 5 Ni (2 at 2.60, 2 at 2.65 and 1 at 2.73 Å) and 5 Sn at 2.93 to 3.33 Å.", "Formation energy: −0.199 eV per atom, from ferromagnetic fcc Ni (space group Fm-3m) and grey Sn (space group Fd-3m).", "Magnetism: no moments. No lower state came from starting with parallel spins.", "Band gap (r²SCAN+D4): none, so it is a metal. The density of states at the Fermi level, averaged over about 0.1 eV, is 0.39 per eV per atom."]}, "run_times": {"this_calculation": ["r²SCAN+D4 single point, 4 runs (7 atoms): from 10 s (80 k-points, spin-polarised) to 17 s (280 k-points, spin-polarised, light settings) on 4 vCPUs (Intel Xeon), summing to 51 s.", "r²SCAN+D4 single point (7 atoms, 768 k-points): 10 s on 16 vCPUs (Intel Xeon).", "r²SCAN+D4 relaxation (7 atoms, 315 k-points, 5 steps): 6 s on 16 vCPUs (AMD EPYC).", "r²SCAN+D4 single point with band energies (7 atoms, 392 k-points, bands at 540 k-points): 11 s on 16 vCPUs (AMD EPYC).", "Together these used 11 vCPU-minutes."]}}